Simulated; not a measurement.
{"formula": "RhPd3Pt2", "space_group": "P4/mmm", "property": "orbital make-up of the electronic states", "method": {"name": "r²SCAN, with Löwdin's projections of the states", "program": "our DFT code", "known_error": "In our tests on 61 crystals, our DFT code and VASP agreed within 0.05 eV on a centre and 1 point on a share nine times in ten, but another choice of orbitals often changes a share by 10 to 60% of itself, and typically moves a centre by 0.1 eV, or by 0.3 for an early metal's d and 0.7 for a metal's p."}, "notes": ["Our DFT code projects the states on free atoms' orbitals, made orthogonal by Löwdin's method, and our own script averages over energy, so counts and shares are approximate.", "A shell's centre is the mean energy of the middle 80% of its filled states, over all its element's atoms, and its marks are the means around their 10% and 90% points. Its count includes its share of the bonds, so a formally empty shell has one too.", "Energies are from the Fermi level, and states are counted down to −12 eV. A shell may have gaps between its marks, so its centre is a mean and needn't be a level. Weight in a distant band can pull a mark far out, and the centre too.", "Densities of states are of both spins, and are converged to about 5%, except beside narrow peaks and in dips. Those at the Fermi level are averaged over about 0.1 eV, so beside a steep edge they take in its tail.", "The rest of the states lies in shells that aren't named, such as most elements' outer s, or in no orbital, as between the atoms. Most metals' empty p shells aren't projected on, so their neighbours' counts and shares take in part of that weight.", "These states are calculated without spin–orbit coupling, which would split Pt 5d.", "The remaining notes are on the crystal's structure and ground state.", "The magnetic orders were compared without spin–orbit coupling, which is strong on Rh, and can change which is lowest.", "r²SCAN can give a metal moments that are too large, or that the real one lacks, and can choose the wrong order."], "structure": {"cell": {"a": 2.745, "c": 11.883}, "sites": [["Rh", "1a", 0, 0, 0], ["Pd", "1d", 0.5, 0.5, 0.5], ["Pd", "2h", 0.5, 0.5, 0.162], ["Pt", "2g", 0, 0, 0.332]], "relaxed_in": "r²SCAN", "starting_structure": "a calculated one from the Alexandria database"}, "values": {"filled_shells": {"Rh 4d": {"electrons_per_atom": 8.1, "centre_eV": -2.64, "lower_mark_eV": -5.0, "upper_mark_eV": -0.5}, "Pd 4d": {"electrons_per_atom": 9.2, "centre_eV": -2.92, "lower_mark_eV": -5.2, "upper_mark_eV": -0.7}, "Pt 5d": {"electrons_per_atom": 9.0, "centre_eV": -3.07, "lower_mark_eV": -5.5, "upper_mark_eV": -0.6}}, "states_at_the_fermi_level_per_eV_per_atom": 1.4, "mean_states_per_eV_per_atom_in_ranges_from_the_fermi_level": {"−1.5 to 0 eV": 1.51, "−0.3 to 0 eV": 1.6, "0 to 0.3 eV": 1.06, "0 to 1.5 eV": 0.61}, "shares_at_the_fermi_level_percent": {"Pd 4d": 43, "Pt 5d": 35, "Rh 4d": 17, "the rest": 5}, "states_at_the_fermi_level_per_eV_per_atom_of_its_element": {"Rh 4d": 1.45, "Pd 4d": 1.21, "Pt 5d": 1.46}}, "ground_state": {"method": "r²SCAN", "program": "our DFT code", "energy_above_hull_meV_per_atom": 39, "magnetic_order": "ferromagnetic"}, "notes_on_the_results": {"notes": ["Within 1.5 eV of the Fermi level the density of states, per eV and atom and averaged over about 0.1 eV, is highest (1.71) at −0.30 eV. Within 1.5 eV of the Fermi level it is lowest (0.26) at the upper end of that range."]}, "run_times": {"this_property": ["Our DFT code, r²SCAN single point with density of states (6 atoms, 507 k-points, 3,456-point k-mesh for the density of states, spin-polarised): 28 s on 16 vCPUs (AMD EPYC)."]}}